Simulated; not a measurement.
{"formula": "Cr3TiTe8", "space_group": "R-3m", "property": "one free layer's structure and bands, and the energy to peel it off the crystal", "method": {"name": "r²SCAN+rVV10", "program": "dft", "known_error": "Layers with moments or a Hubbard U are all but untested against measurement, and in our tests of r²SCAN+rVV10 on others its exfoliation energies lay within the wide scatter of measurements for three crystals and 35% under the one measurement for a fourth, and of gapless layers only graphene has been compared, whose work function it put 0.3 eV too low."}, "notes": ["Energies are for each Å² that the layer has in the crystal.", "The layer's values leave out spin–orbit coupling.", "The free layer keeps the order of spins that it has within the crystal, and no other was tried.", "r²SCAN can give a metal moments that the real one lacks, so the layer's may be false, and so may the bands that it has with them.", "The shortest contact between the crystal's layers is Te–Te.", "The layer was relaxed with about 14 Å of vacuum between its images, keeping its symmetry, and wasn't tested for distortions or unstable vibrations. Its cell is converged to about 0.3% by its stress, with any steps made between relaxations in fixed cells.", "The space group and the ground state are the bulk crystal's, as are the sizes of the errors in the later notes, though their warnings about the method hold for the layer too.", "The remaining notes are on the crystal's structure and ground state.", "r²SCAN+rVV10 can give a metal moments that are too large, or that the real one lacks, and can choose the wrong order."], "caution": "Some of these results are doubtful; see the notes after them.", "structure": {"free_layer": {"layer_group_in_its_standard_setting": "p-3m1", "cell": {"a": 7.364, "b": 7.364, "gamma": 120.0}, "columns": ["element", "x", "y", "height_Å", "moment_within_its_sphere_μB"], "atoms": [["Cr", 0.0, 0.5, 0.0, 2.92], ["Cr", 0.5, 0.0, 0.0, 2.92], ["Cr", 0.5, 0.5, 0.0, 2.92], ["Ti", 0.0, 0.0, 0.0, 0.01], ["Te", 0.3387, 0.1694, -1.711, -0.12], ["Te", 0.8306, 0.1694, -1.711, -0.12], ["Te", 0.8306, 0.6613, -1.711, -0.12], ["Te", 0.3333, 0.6667, -1.667, -0.17], ["Te", 0.6667, 0.3333, 1.667, -0.17], ["Te", 0.1694, 0.3388, 1.711, -0.12], ["Te", 0.1694, 0.8306, 1.711, -0.12], ["Te", 0.6613, 0.8306, 1.711, -0.12]], "relaxed_in": "r²SCAN+rVV10"}, "bulk_crystal": {"cell": {"a": 7.504, "c": 19.915}, "sites": [["Cr", "9d", 0.5, 0, 0.5], ["Ti", "3b", 0, 0, 0.5], ["Te", "6c", 0, 0, 0.2476], ["Te", "18h", 0.1644, 0.8356, 0.0835]], "relaxed_in": "r²SCAN+rVV10", "starting_structure": "a calculated one from the Alexandria database"}}, "values": {"exfoliation_energy_meV_per_Å2": 20.5, "exfoliation_energy_meV_per_atom": 83, "exfoliation_energy_from_a_better_stacking_meV_per_Å2": 22.9, "layer_band_gap_eV": 0.0, "layer_states_at_fermi_level_per_eV_per_atom": 0.31, "layer_work_function_eV": 5.39, "layer_magnetic_order": "ferromagnetic", "layer_net_moment_μB_per_formula_unit": 7.66, "layer_thickness_between_outermost_nuclei_Å": 3.42, "layer_strain_when_freed_percent": -1.9, "layer_spacing_in_the_crystal_Å": 6.64, "shortest_contact_between_layers_Å": 3.95}, "ground_state": {"method": "r²SCAN+rVV10", "program": "dft", "energy_above_hull_meV_per_atom": 32, "magnetic_order": "ferromagnetic"}, "notes_on_the_results": {"notes": ["By an estimate from runs of rigid layers, the crystal would gain 2.4 meV/Å² by sliding its layers to another stacking."]}, "run_times": {"this_property": ["r²SCAN+rVV10 single point, 5 runs (12 atoms, spin-polarised): from 29 s (64 k-points, cell with vacuum) to 3.7 min (640 k-points) on 4 vCPUs, summing to 9.5 min.", "r²SCAN+rVV10 single point, 4 runs (12 atoms, spin-polarised): from 10 s (64 k-points, cell with vacuum) to 2.0 min (640 k-points) on 16 vCPUs (Intel Xeon), summing to 5.5 min.", "r²SCAN+rVV10 single point (12 atoms, 640 k-points, spin-polarised): 4 s on one H100 GPU.", "r²SCAN+rVV10 relaxation in a fixed cell, 3 runs (12 atoms, 64 k-points, spin-polarised, cell with vacuum): from 47 s (4 steps) to 1.8 min (5 steps) on 4 vCPUs (Intel Xeon), summing to 3.7 min.", "r²SCAN+rVV10 single point with band energies (12 atoms, 64 k-points, bands at 51 k-points, spin-polarised, cell with vacuum): 51 s on 16 vCPUs (Intel Xeon).", "Together these used 2.6 vCPU-hours and 4 s of an H100."]}}